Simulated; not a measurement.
{"formula": "Sr5Ga6O14", "space_group": "P2_1/c", "property": "Seebeck coefficient against doping and temperature", "of": {"carriers": "electrons"}, "method": {"name": "Boltzmann equation at a constant relaxation time, on r²SCAN's bands with spin–orbit coupling", "program": "The DFT code and BoltzTraP2 26.3.1", "known_error": "In our only tests with gaps over 1 eV in r²SCAN, on three oxides and TiCoSb, whose gaps reach 2.2 eV, it fell short of all 14 measured coefficients, typically by a third. Our checks add no k-points between the lines that a note describes, so a value can occasionally be off by several times what they show, above all where many bands cross near an edge, as in a supercell."}, "notes": ["Each mass is that of one parabolic band with as many electrons and the same conductivity or Seebeck coefficient.", "The values without an axis are for grains of all orientations side by side. In so low a symmetry the axes are the conductivity's principal ones, which are found anew at each doping and temperature.", "While one sign of carrier conducts, the coefficient depends on how the relaxation time changes with energy, and not on its length. The second set of values has scattering in proportion to the density of states, which in doped crystals missed measurements by more, nearly always falling short, and sometimes had the wrong sign.", "The highest power factor is sought among the dopings of 10¹⁷ to 10²¹ per cm³ that give the coefficient the carriers' own sign, and leave the Fermi level within 0.5 eV of the gap.", "Doping only moves the Fermi level in the static crystal's bands, which is crude at 10²¹ per cm³. Phonon drag and polarons are left out, and whether the crystal can be so doped or so heated isn't calculated.", "The remaining notes are on the crystal's structure and ground state.", "The measured crystal that matches it was made under high pressure, and may be only metastable at normal pressure.", "The gap in r²SCAN is typically 20 to 30% too narrow, by our tests."], "caution": "Some of these results are doubtful; see the notes after them.", "values": {"net_doping_per_cm3": [1e+18, 1e+19, 1e+20, 1e+21], "seebeck_coefficient_microvolt_per_K": {"300 K": [-366, -179, -52, null], "600 K": [-456, -262, -99, null], "900 K": [-510, -314, -137, null]}, "seebeck_coefficient_with_scattering_by_density_of_states_microvolt_per_K": {"300 K": [-320, -140, -31, null], "600 K": [-408, -216, -64, null], "900 K": [-459, -264, -94, null]}, "seebeck_coefficient_by_axis_microvolt_per_K": {"best conducting": {"300 K": [-366, -179, -53, null], "600 K": [-456, -262, -99, null], "900 K": [-510, -315, -138, null]}, "second": {"300 K": [-366, -179, -52, null], "600 K": [-456, -262, -99, null], "900 K": [-510, -314, -138, null]}, "third": {"300 K": [-366, -179, -52, null], "600 K": [-456, -262, -99, null], "900 K": [-510, -314, -137, null]}}, "conductivity_over_relaxation_time_1e18_per_ohm_m_s": {"300 K": [0.075, 0.74, 6.9, null], "600 K": [0.072, 0.72, 6.8, null], "900 K": [0.07, 0.69, 6.6, null]}, "conductivity_over_relaxation_time_by_axis_1e18_per_ohm_m_s": {"best conducting": {"300 K": [0.077, 0.76, 7.2, null], "600 K": [0.074, 0.74, 7.0, null], "900 K": [0.072, 0.72, 6.8, null]}, "second": {"300 K": [0.076, 0.75, 7.0, null], "600 K": [0.073, 0.73, 6.9, null], "900 K": [0.071, 0.71, 6.7, null]}, "third": {"300 K": [0.07, 0.7, 6.5, null], "600 K": [0.068, 0.68, 6.4, null], "900 K": [0.066, 0.65, 6.2, null]}}, "fermi_level_above_the_conduction_band_bottom_eV": {"300 K": [-0.04, 0.03, 0.2, null], "600 K": [-0.14, -0.02, 0.19, null], "900 K": [-0.27, -0.08, 0.17, null]}, "conductivity_mass_in_electron_masses": {"300 K": [0.38, 0.38, 0.41, null], "600 K": [0.39, 0.39, 0.42, null], "900 K": [0.41, 0.41, 0.43, null]}, "seebeck_mass_in_electron_masses": {"300 K": [0.37, 0.37, 0.38, null], "600 K": [0.37, 0.38, 0.38, null], "900 K": [0.38, 0.38, 0.39, null]}, "highest_power_factor_over_relaxation_time_1e10_W_per_m_K2_s": {"300 K": 2.5, "600 K": 6.9, "900 K": 12}, "doping_at_that_power_factor_per_cm3": {"300 K": 2e+19, "600 K": 6e+19, "900 K": 1e+20}, "seebeck_coefficient_at_that_power_factor_microvolt_per_K": {"300 K": -131, "600 K": -133, "900 K": -135}, "gap_of_these_bands_eV": 3.69}, "structure": {"cell": {"a": 8.156, "b": 8.191, "c": 10.894, "beta": 92.33}, "sites": [["Sr", "2a", 0, 0, 0], ["Sr", "4e", 0.1593, 0.09, 0.469], ["Sr", "4e", 0.4083, 0.7477, 0.0026], ["Ga", "4e", 0.1043, 0.7287, 0.7394], ["Ga", "4e", 0.2688, 0.0862, 0.753], ["Ga", "4e", 0.3867, 0.0598, 0.2122], ["O", "4e", 0.1015, 0.1816, 0.8377], ["O", "4e", 0.1058, 0.7208, 0.9056], ["O", "4e", 0.1633, 0.5774, 0.1618], ["O", "4e", 0.228, 0.5819, 0.6515], ["O", "4e", 0.3369, 0.2381, 0.6387], ["O", "4e", 0.4133, 0.0586, 0.3771], ["O", "4e", 0.4243, 0.0104, 0.8654]], "relaxed_in": "r²SCAN", "starting_structure": "a measured one from the Crystallography Open Database"}, "ground_state": {"method": "r²SCAN", "program": "dft", "energy_above_hull_meV_per_atom": 4, "magnetic_order": "none"}, "notes_on_the_results": {"notes": ["The bands have a gap of 3.69 eV, against a gap of 3.70 eV without spin–orbit coupling.", "Within 0.3 eV of their bottom, the conduction bands have minima at Γ (one valley).", "The sums count the calculated bands' states within 1.2 eV of the band edges, with BoltzTraP2's limit on the Fermi function's argument (fd._FD_XMAX) set to 60. For the second set, our script finds the mean squared velocity at each energy in bins of 0.005 meV, on up to eight randomly shifted k-meshes.", "BoltzTraP2 interpolated the bands from 520 k-points that symmetry leaves distinct, and misses further points near the edges by about 1 meV. The crystal's lattice planes lie up to 10.9 Å apart, so each k-point near a band edge was put on a line of 16 across the zone, at right angles to those planes. As a check, the sums were repeated with lines of half as many, and with a Fourier series that is smoother from one line to the next, each time with other random shifts. That changes the given tables of Seebeck coefficients and conductivities by 3% or less, with a coefficient's size taken as at least 86 μV/K and at most 500.", "A null Seebeck coefficient at one doping is where the Fermi level would lie over 0.5 eV beyond the gap, which wasn't calculated."]}, "run_times": {"this_property": ["r²SCAN+SOC single point with band energies, 3 runs (50 atoms, 18 k-points): from 85 s (bands at 22 k-points) to 3.1 min (bands at 70 k-points) on 16 vCPUs (AMD EPYC), summing to 7.0 min.", "r²SCAN+SOC single point with band energies, 5 runs (50 atoms, 18 k-points, bands at 85 k-points): 3.0 to 14 min each on 16 vCPUs (Intel Xeon), summing to 38 min.", "BoltzTraP2, band interpolation and Boltzmann transport, 3 runs (50 atoms, 39 bands): from 21 s (262 irreducible k-points) to 28 s (520 irreducible k-points) on 4 vCPUs (AMD EPYC), summing to 74 s.", "BoltzTraP2, band interpolation and search for valleys (50 atoms, 39 bands, 101 irreducible k-points): 2 s on 4 vCPUs (AMD EPYC).", "Together these used 12 vCPU-hours."]}}